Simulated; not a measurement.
{"formula": "Au2InAlTe4", "space_group": "I-4", "property": "Mössbauer parameters", "of": {"nucleus": "197Au"}, "method": {"name": "r²SCAN+rVV10", "program": "dft", "known_error": "Those of linear gold(I) were 11 to 38% too small, and those of square-planar gold(III) up to 1.9 mm/s off, most of all where the measured one is near zero."}, "notes": ["Spin–orbit coupling is left out, which can move the gradients at and beside Au, In and Te. In our tests it moved some heavy elements' by next to nothing, and Bi's in Bi₂Se₃ by over half.", "The remaining notes are on the crystal's structure and ground state.", "The ground state's two gaps alone don't show whether spin–orbit coupling has inverted the bands.", "Without spin–orbit coupling, a narrow gap in r²SCAN+rVV10 of a compound of Sb, Te, Hg or Tl can be too wide as well as too narrow.", "With spin–orbit coupling a gap in r²SCAN+rVV10 is usually too narrow, unless the bands are inverted, so it needn't be nearer the real one than the gap without."], "structure": {"cell": {"a": 6.312, "c": 12.503}, "sites": [["Au", "2a", 0, 0, 0], ["Au", "2c", 0, 0.5, 0.25], ["In", "2b", 0, 0, 0.5], ["Al", "2d", 0, 0.5, 0.75], ["Te", "8g", 0.2375, 0.2502, 0.8694]], "relaxed_in": "r²SCAN+rVV10", "starting_structure": "a calculated one from the Open Quantum Materials Database"}, "values": {"sites": {"Au1": {"isomer_shift_mm_per_s": null, "quadrupole_splitting_mm_per_s": -0.09, "Vzz_1e21_V_per_m2": -0.86, "asymmetry": 0, "Vzz_axis": "along c"}, "Au2": {"isomer_shift_mm_per_s": null, "quadrupole_splitting_mm_per_s": 0.5, "Vzz_1e21_V_per_m2": 4.68, "asymmetry": 0, "Vzz_axis": "along c"}}}, "ground_state": {"method": "r²SCAN+rVV10", "program": "dft", "energy_above_hull_meV_per_atom": 46, "magnetic_order": "none"}, "notes_on_the_results": {"notes": ["The parameters are for atoms at rest. Velocities are for the γ ray of 77.3 keV. The splitting has the sign of eQVzz, for the ground level's tabulated quadrupole moment Q of +547 mb (Stone, IAEA, INDC(NDS)-0833, 2021). A site's number counts its element's sites in the structure's order.", "At Au1 the isomer shift comes out as −0.86 mm/s.", "At Au2 the isomer shift comes out as −0.95 mm/s.", "By Löwdin's projections in the DFT code, Au1's d orbitals hold 9.81 electrons, and dxy + dx²−y² − (dxz + dyz)/2 − dz² is +0.01, with z along the axis of Vzz; Au2's d orbitals hold 9.82 electrons, and dxy + dx²−y² − (dxz + dyz)/2 − dz² is 0.00, with z along the axis of Vzz. These counts move charge from anions to cations, so they compare only between sites with like neighbours, and to about 0.03 electron. A positive imbalance makes Vzz more positive, but uneven p orbitals, which aren't counted, often outweigh it.", "The isomer shift is against a source in Pt, from the density at the nucleus by a straight line that is fitted to the measured shifts of 12 sites. It misses those by nearly a fifth of their range, so the shift isn't given as a value."]}, "run_times": {"this_property": ["r²SCAN+rVV10 single point with electric field gradients (8 atoms, 144 k-points): 42 s on 4 vCPUs (Intel Xeon).", "r²SCAN+rVV10 single point (8 atoms, 144 k-points): 28 s on 4 vCPUs (AMD EPYC).", "Together these used 4.7 vCPU-minutes."]}}